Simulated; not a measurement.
{"formula": "Cd2Ru2O7", "space_group": "Fd-3m", "property": "infrared spectrum", "method": {"name": "r²SCAN, from the harmonic vibrations at Γ and the Born charges, with those charges from Berry phases, and with the electronic permittivity in HSE06", "program": "dft", "known_error": "In our tests of r²SCAN on 200 measured infrared and Raman lines of 41 crystals, half of the frequencies were within 1.6% and nine in ten within 7%, soft ones worst, but no intensity was compared with a measurement; none of those tests was on a magnet."}, "notes": ["In our tests HSE06's electronic permittivity was 5% below the measured one in MnO, and 7 to 25% below PBEsol+U's in four oxides.", "By symmetry, the optical modes are A1g + Eg + 4T2g, seen in Raman spectra alone; 7T1u, seen in infrared spectra alone; and 3A2u + 3Eu + 2T1g + 4T2u, seen in neither.", "Only a few kinds of bond are examined in naming a mode's motion, so it may also stretch others.", "The magnetic order has less symmetry than the atoms, and the modes are averaged over its domains, so any splitting that it causes is left out.", "The lines are at their harmonic, transverse frequencies. Stability away from Γ wasn't calculated. Intensities are areas, averaged over directions and for a mole of the formula as it's written. A relative one has the largest as 100, and is null where symmetry forbids the line. Only the main shares of the kinetic energy are given.", "The remaining notes are on the crystal's structure and ground state.", "r²SCAN can choose the wrong magnetic order, or give one to a crystal that really has none."], "caution": "The crystal's structure or ground state is in some doubt; see the notes after the results.", "structure": {"origin_choice": 2, "cell": {"a": 10.135}, "sites": [["Cd", "16c", 0, 0, 0], ["Ru", "16d", 0.5, 0.5, 0.5], ["O", "8a", 0.125, 0.125, 0.125], ["O", "48f", 0.4301, 0.125, 0.125]], "relaxed_in": "r²SCAN", "starting_structure": "a calculated one from the Materials Project"}, "values": {"infrared_active_lines": 7, "strongest_line_cm-1": 528, "its_intensity_km_per_mol": 12886, "total_intensity_km_per_mol": 27968, "highest_polar_longitudinal_frequency_cm-1": 762, "lines": [{"frequency_cm-1": 80, "symmetry": "T2u", "relative_intensity": null, "raman_active": false, "kinetic_energy": "Cd 98%"}, {"frequency_cm-1": 87, "symmetry": "Eu", "relative_intensity": null, "raman_active": false, "kinetic_energy": "Cd 95%"}, {"frequency_cm-1": 98, "symmetry": "T1u", "relative_intensity": 0, "raman_active": false, "kinetic_energy": "Cd 52%, Ru 35%"}, {"frequency_cm-1": 112, "symmetry": "T1u", "relative_intensity": 3, "raman_active": false, "kinetic_energy": "Cd 91%"}, {"frequency_cm-1": 149, "symmetry": "T2u", "relative_intensity": null, "raman_active": false, "kinetic_energy": "Ru 87%"}, {"frequency_cm-1": 194, "symmetry": "T1g", "relative_intensity": null, "raman_active": false, "kinetic_energy": "O 100%"}, {"frequency_cm-1": 199, "symmetry": "Eu", "relative_intensity": null, "raman_active": false, "kinetic_energy": "O 51%, Ru 45%"}, {"frequency_cm-1": 218, "symmetry": "A2u", "relative_intensity": null, "raman_active": false, "kinetic_energy": "Cd 100%"}, {"frequency_cm-1": 241, "symmetry": "T1u", "relative_intensity": 28, "raman_active": false, "kinetic_energy": "Ru 58%, O 40%"}, {"frequency_cm-1": 241, "symmetry": "T2g", "relative_intensity": null, "raman_active": true, "kinetic_energy": "O 100%"}, {"frequency_cm-1": 274, "symmetry": "Eg", "relative_intensity": null, "raman_active": true, "kinetic_energy": "O 100%"}, {"frequency_cm-1": 283, "symmetry": "T2u", "relative_intensity": null, "raman_active": false, "kinetic_energy": "O 91%"}, {"frequency_cm-1": 353, "symmetry": "A2u", "relative_intensity": null, "raman_active": false, "kinetic_energy": "Ru 96%"}, {"frequency_cm-1": 356, "symmetry": "T1u", "relative_intensity": 3, "raman_active": false, "kinetic_energy": "O 99%"}, {"frequency_cm-1": 358, "symmetry": "T2g", "relative_intensity": null, "raman_active": true, "kinetic_energy": "O 100%"}, {"frequency_cm-1": 379, "symmetry": "T1u", "relative_intensity": 67, "raman_active": false, "kinetic_energy": "Ru 52%, O 42%"}, {"frequency_cm-1": 428, "symmetry": "Eu", "relative_intensity": null, "raman_active": false, "kinetic_energy": "Ru 49%, O 49%", "motion": "stretches Ru–O"}, {"frequency_cm-1": 430, "symmetry": "A2u", "relative_intensity": null, "raman_active": false, "kinetic_energy": "O 96%"}, {"frequency_cm-1": 448, "symmetry": "T1u", "relative_intensity": 16, "raman_active": false, "kinetic_energy": "O 86%"}, {"frequency_cm-1": 454, "symmetry": "T2g", "relative_intensity": null, "raman_active": true, "kinetic_energy": "O 100%"}, {"frequency_cm-1": 479, "symmetry": "A1g", "relative_intensity": null, "raman_active": true, "kinetic_energy": "O 100%"}, {"frequency_cm-1": 528, "symmetry": "T1u", "relative_intensity": 100, "raman_active": false, "kinetic_energy": "O 91%", "motion": "stretches Ru–O"}, {"frequency_cm-1": 600, "symmetry": "T2u", "relative_intensity": null, "raman_active": false, "kinetic_energy": "O 97%", "motion": "stretches Ru–O"}, {"frequency_cm-1": 640, "symmetry": "T1g", "relative_intensity": null, "raman_active": false, "kinetic_energy": "O 100%", "motion": "stretches Ru–O"}, {"frequency_cm-1": 778, "symmetry": "T2g", "relative_intensity": null, "raman_active": true, "kinetic_energy": "O 100%", "motion": "stretches Ru–O"}]}, "ground_state": {"method": "r²SCAN", "program": "dft", "energy_above_hull_meV_per_atom": 0, "magnetic_order": "antiferromagnetic"}, "notes_on_the_results": {"notes": ["The Born charges, as means over directions and each element's atoms, are 2.55 for Cd, 9.40 for Ru and −3.41 for O. A line's dipole needn't follow from the mean Born charges, since their principal values run from −7.20 to −1.31 for O. A flat surface's strongest phonon polariton, at which the permittivity is −1, lies at 741 cm⁻¹.", "The remaining notes are on the crystal's structure and ground state.", "In its magnetic order, a distortion shifts atoms by up to 0.06 Å, which is averaged out in the structure that is given.", "Without a U, the gap in r²SCAN of a compound with moments on an open d shell can be several times too narrow.", "The ground state leaves out spin–orbit coupling, which is strong on Ru, and can change or remove the moments, and with them the order and any gap."]}, "run_times": {"this_property": ["r²SCAN finite-difference Γ-point phonons with their ground state (44 atoms, 72 k-points, spin-polarised): 25 min on 16 vCPUs (AMD EPYC).", "r²SCAN single point with Berry-phase polarisation, 18 runs (44 atoms, 144 k-points, spin-polarised): 40 s to 3.9 min each on 16 vCPUs (AMD EPYC), summing to 58 min.", "HSE06 single point (44 atoms, 3×3×3 k-mesh, spin-polarised): 1.9 min on 16 vCPUs (AMD EPYC).", "HSE06 DFPT permittivity and Born charges with their ground state (44 atoms, 3×3×3 k-mesh, further k-points of its own for the field's response, spin-polarised): 44 min on 32 vCPUs (AMD EPYC).", "Together these used 46 vCPU-hours."]}}